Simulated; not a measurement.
{"film": "amorphous Sc₂O₃", "guest": "Zn", "charge": "+2", "method": "Plane-wave PAW DFT in our DFT code, at Γ, in fixed periodic cells with one added atom of the guest. Many starts were proposed by a learned potential, and r²SCAN found every structure here, with a cutoff of 330 eV, coarse grids and a held total spin. Energies are single points at those structures, with a free spin and the program's search for lower electronic states, in r²SCAN, r²SCAN+rVV10 and PBEsol at 570 eV, and in HSE06 and DD-PBE0 at 510 eV. (The cutoffs are smooth, and the program's warnings quote their upper ends, 10% higher.) Another method may prefer another site, spin or path than r²SCAN's. DD-PBE0 is PBE0 with 1/ε∞ of exact exchange, here 0.23. A full shell with a wide gap was tested for a magnetic state only in r²SCAN. There is no spin–orbit coupling, and no thermal or zero-point term. A cell's highest filled and lowest empty Kohn–Sham levels are given where they lie at the guest, shifted for its images, which can put them outside the gap.", "cells": "The film is modelled by 6 periodic cells, with no surface, which were chosen from 11 for a low energy and a wide gap. First the learned potential PET-MAD-S 1.6 quenched them from the melt at a median rate of about 300 K/ps, with springs to keep hot anions from pairing. r²SCAN, in an earlier build of our DFT code, then aged each by keeping whichever of over 100 local disturbances lowered it, and r²SCAN+rVV10 relaxed it to zero stress. This record uses 2 of them.", "check_against_measurements": "This film and charge haven't been checked. In the method's main check, which it missed, singly charged ions' barriers in SiO₂ and As₂Se₃ were about a quarter too low. Six looser comparisons were from 56% too low to 31% too high, and four disputed or doubtful measurements were missed by factors of 2 to 9.", "known_errors": "Cells' barriers scatter by a median 21% of their mean. A missed chain leaves a barrier too high, and a missed site too low. Searched twice as hard from another seed, 11 barriers under 2.8 eV moved by a mean of 7% (37% at worst). Higher ones are usually too high: 11 moved by a mean of 12% (39% at worst), mostly downwards. The RPA, at r²SCAN's structures, differed from 113 full shells' barriers by a mean of 4%, and VASP's r²SCAN from 14 barriers by 1%. In cells four times as large, 9 barriers at charge +1 moved by a mean of 1.4%, and 3 other saddles weren't found again. Real films have rarer and deeper traps, and other defects, than a few small cells do.", "film_alone": {"atoms_in_a_cell": {"O": 63, "Sc": 42}, "density_g_per_cm3": 3.88, "r²SCAN_permittivity_at_Γ_as_a_median_of_three_cells": {"static": 20.17, "optical": 4.29}, "gap_at_Γ_eV": {"r²SCAN": 4.35, "r²SCAN+rVV10": 4.34, "PBEsol": 3.83, "HSE06": 5.58, "DD-PBE0": 6.14}}, "definitions": "A cell's barrier is the highest top on the lowest chain of hops found that takes the guest from its lowest site to a site at least 10 Å away, and counts from the lowest site. The search, in r²SCAN, pulled the guest from the low sites in many directions, ran elastic bands between some of them, converged the saddles that mattered, and relaxed to both sides of each. The other methods were run only at the first site and r²SCAN's one or two highest tops, so they can miss their own highest. It's that atom's own barrier, with no field and no other defect. The charge is the whole cell's, and the barrier has no correction for its images. The film's strain energy is that of its atoms as they stand, with the guest taken away, over the untouched film. Its lasting change compares the last site with the first, each emptied and relaxed. Two of the film's atoms count as bonded up to 0.33 Å over their covalent radii's sum, unless both are Si, Ge, B or P and they share two or more N, O or C neighbours. A bond is listed as broken or made only if their distance also changes by over 0.5 Å, and a metal's contacts with metals, Si or Ge aren't listed.", "this_charge's_mean_energy_over_the_stablest_at_mid-gap_eV": {"r²SCAN": 0.0, "HSE06": 0.0}, "mean_barrier_eV": {"r²SCAN": 1.93, "r²SCAN+rVV10": 1.94, "PBEsol": 1.71, "HSE06": 1.97, "DD-PBE0": 1.97}, "methods_spread_percent_of_r²SCAN's": 13, "methods_agree_on_the_cells'_order": false, "rates": {"about": "log₁₀ of the rate a second of such a move, from each method's mean barrier, with an assumed prefactor of 10¹³ a second, no field, and the film and the charge unchanged. An error of 0.2 eV is 1.5 powers of ten at 400 °C.", "100 °C": {"r²SCAN": -13.1, "r²SCAN+rVV10": -13.2, "PBEsol": -10.1, "HSE06": -13.6, "DD-PBE0": -13.6, "r²SCAN's_slowest_and_fastest_cells": [-13.5, -12.6]}, "400 °C": {"r²SCAN": -1.4, "r²SCAN+rVV10": -1.5, "PBEsol": 0.2, "HSE06": -1.7, "DD-PBE0": -1.7, "r²SCAN's_slowest_and_fastest_cells": [-1.7, -1.2]}}, "by_cell": {"cell 1": {"search": "329 pulls and 29 bands met 70 sites and 14 converged saddles, in 7,804 force calls, of which the last 3,995 gained little or nothing.", "barrier_eV": {"r²SCAN": 1.96, "r²SCAN+rVV10": 1.99, "PBEsol": 1.68, "HSE06": 1.95, "DD-PBE0": 1.97}, "r²SCAN": {"lowest_site": {"film's_bonds_changed": {"broken": {"Sc–O": 2}, "made": {"Sc–O": 3}}, "guest's_Bader_charge_e": 1.27, "cell's_moment_μB": 0, "film's_strain_energy_eV": 3.02, "atoms_within_3.6_Å_of_the_guest_xyz": "O -0.68 1.30 1.26; O -0.22 0.44 -1.89; O -0.51 -1.91 -0.33; O 2.04 -0.21 0.15; Sc 1.26 -1.37 -1.99; Sc 2.01 0.47 2.12; O 0.52 -0.61 2.98; Sc -1.52 0.26 2.78; O -3.07 -0.23 0.98; Sc -1.32 2.28 -1.87; Sc -2.26 -2.27 1.12; O 2.10 2.39 1.20; O 2.17 -2.67 -0.79; O 0.65 3.01 -1.83"}, "highest_top": {"distance_from_the_lowest_site_Å": 3.9, "film's_bonds_changed_since_then": {"broken": {"Sc–O": 6}, "made": {"Sc–O": 6}}, "neighbours_Å": "O 1.81, O 1.86, O 1.94", "guest's_Bader_charge_e": 1.19, "cell's_moment_μB": 0, "film's_strain_energy_eV": 3.14}, "hops": [{"neighbours_at_the_top_Å": "O 1.87, O 1.87, O 1.99", "neighbours_there_Å": "O 1.94, O 1.99, O 2.06, O 2.07, O 2.39", "guest_moves_Å": 1.4, "film's_largest_move_Å": 0.9}, {"neighbours_at_the_top_Å": "O 1.81, O 1.86, O 1.94", "neighbours_there_Å": "O 1.91, O 1.97, O 1.99, O 2.00", "guest_moves_Å": 4.5, "film's_largest_move_Å": 1.5, "lesser_sites_passed": 3}, {"guest_moves_Å": 0.2, "film's_largest_move_Å": 1.0, "lesser_sites_passed": 1}, {"neighbours_at_the_top_Å": "O 1.81, O 1.84, O 1.89", "neighbours_there_Å": "O 1.84, O 1.86, O 2.05, O 2.07, Sc 2.57", "guest_moves_Å": 2.7, "film's_largest_move_Å": 1.0}, {"neighbours_at_the_top_Å": "O 1.86, O 1.99, O 2.16, O 2.28, O 2.29, Sc 2.61", "guest_moves_Å": 2.4, "film's_largest_move_Å": 0.5, "lesser_sites_passed": 1}, {"neighbours_at_the_top_Å": "O 1.87, O 1.91, O 2.22, O 2.30, O 2.35", "neighbours_there_Å": "O 1.85, O 1.90, O 2.04, O 2.21", "guest_moves_Å": 3.5, "film's_largest_move_Å": 1.6}], "film's_bonds_changed_at_the_end": {"broken": {"Sc–O": 13}, "made": {"Sc–O": 13}}, "lasting_change_in_the_film_eV": 0.21}}, "cell 2": {"search": "224 pulls and 11 bands met 55 sites and 13 converged saddles, in 5,817 force calls, of which the last 3,682 gained little or nothing.", "barrier_eV": {"r²SCAN": 1.9, "r²SCAN+rVV10": 1.9, "PBEsol": 1.74, "HSE06": 1.98, "DD-PBE0": 1.97}, "r²SCAN": {"lowest_site": {"film's_bonds_changed": {"broken": {"Sc–O": 3}, "made": {"Sc–O": 3}}, "neighbours_Å": "O 1.89, O 1.92, O 1.98, O 2.06", "guest's_Bader_charge_e": 1.26, "cell's_moment_μB": 0, "film's_strain_energy_eV": 3.19, "atoms_within_3.6_Å_of_the_guest_xyz": "O -0.37 1.79 0.50; O -0.39 -0.61 -1.78; O -0.91 -1.03 1.43; O 1.79 -0.78 0.67; Sc 0.91 -0.66 2.59; Sc 0.96 0.80 -2.87; Sc -2.20 0.35 -2.27; Sc -2.38 -2.17 0.69; Sc 1.07 3.13 0.16; O 2.64 -0.10 -2.03; Sc 1.97 -2.70 0.07; Sc 3.40 0.31 -0.25; O 2.75 2.04 0.56; O -2.95 1.60 -0.91; O -3.24 -1.10 -0.86; O 1.40 2.68 -1.88; Sc -2.07 2.90 0.40; O -0.84 1.82 -2.97; Sc -0.98 -2.60 -2.27; O -0.23 0.67 3.52"}, "highest_top": {"distance_from_the_lowest_site_Å": 10.8, "film's_bonds_changed_since_then": {"broken": {"Sc–O": 6}, "made": {"Sc–O": 9}}, "neighbours_Å": "O 1.90, O 1.92, O 2.02, O 2.32", "guest's_Bader_charge_e": 1.23, "cell's_moment_μB": 0, "film's_strain_energy_eV": 3.54, "atoms_within_3.6_Å_of_the_guest_xyz": "O -1.28 1.01 0.97; O 1.58 1.03 0.37; O 0.55 -1.28 -1.46; O 0.31 -1.86 1.35; O -0.74 1.19 -2.11; Sc 2.41 -0.34 -0.90; Sc -2.74 -0.26 0.36; Sc 0.43 2.45 1.40; O -2.10 -1.82 -0.88; Sc -0.47 -2.94 -0.20; Sc -1.27 -0.72 -2.62; Sc -0.78 -1.55 3.03; O -2.49 -1.62 1.85; O 2.20 1.70 -2.14; O 3.07 -1.74 0.45"}, "hops": [{"neighbours_at_the_top_Å": "O 1.84, O 1.92, O 2.02, O 2.09, Sc 2.55", "next_site_eV": 0.39, "neighbours_there_Å": "O 1.82, O 1.93, O 2.02, O 2.06, Sc 2.48", "guest_moves_Å": 0.4, "film's_largest_move_Å": 1.5}, {"top_eV": 1.86, "neighbours_at_the_top_Å": "O 1.97, O 2.00, O 2.07, O 2.22, Sc 2.60", "next_site_eV": 1.07, "guest_moves_Å": 5.1, "film's_largest_move_Å": 0.6, "lesser_sites_passed": 2}, {"top_eV": 1.52, "neighbours_at_the_top_Å": "O 1.79, O 1.84, O 2.08", "next_site_eV": 0.44, "neighbours_there_Å": "O 1.92, O 1.93, O 2.05, O 2.06", "guest_moves_Å": 3.3, "film's_largest_move_Å": 0.5, "lesser_sites_passed": 1}, {"top_eV": 0.74, "neighbours_at_the_top_Å": "O 1.91, O 1.97, O 2.08, O 2.21", "next_site_eV": 0.18, "neighbours_there_Å": "O 1.89, O 1.97, O 1.99, O 2.04", "guest_moves_Å": 1.3, "film's_largest_move_Å": 1.8, "lesser_sites_passed": 2}, {"top_eV": 1.9, "neighbours_at_the_top_Å": "O 1.90, O 1.92, O 2.02, O 2.32", "next_site_eV": 1.09, "neighbours_there_Å": "O 1.83, O 1.93, O 2.01, O 2.06, Sc 2.50", "guest_moves_Å": 3.8, "film's_largest_move_Å": 1.3, "lesser_sites_passed": 1}], "film's_bonds_changed_at_the_end": {"broken": {"Sc–O": 6}, "made": {"Sc–O": 9}}, "lasting_change_in_the_film_eV": 0.86}}}, "doubts": ["Some of these results are doubtful; see the notes after them."], "notes_on_the_results": {"doubts": ["In cell 2 the guest leaves the film damaged, so a lower way probably exists, which may be a collective one."]}, "run_times": ["further relaxations at one charge, in r²SCAN at the searches' cutoff, in our DFT code, 2 runs (106 atoms): 52 to 57 s each on one H100.", "a stretch of the search for hops, in r²SCAN at the searches' cutoff, in our DFT code, 2 runs (106 atoms): 634 to 869 s each on one H100.", "bands that could complete a lower chain, in r²SCAN at the searches' cutoff, in our DFT code (106 atoms): 29 s on one H100.", "single points in r²SCAN, with the search for lower states, in our DFT code, 8 runs (105 to 106 atoms): 186 to 862 s each on 8 vCPUs (AMD EPYC 9755).", "single points in r²SCAN, then r²SCAN+rVV10, then PBEsol, with the search for lower states, in our DFT code, 5 runs (106 atoms): 155 to 240 s each on 8 vCPUs (AMD EPYC 9755).", "single points in HSE06, then DD-PBE0, with the search for lower states, in our DFT code, 5 runs (106 atoms): 16 to 23 s each on one H100.", "relaxations of the film with the guest taken out, in r²SCAN at the searches' cutoff, in our DFT code, 2 runs (105 atoms): 447 to 466 s each on 4 vCPUs (AMD EPYC 9755)."]}